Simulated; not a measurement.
{"formula": "Ca2PdZn3Ge4", "space_group": "P-4m2", "property": "plasma frequency and Fermi velocity", "method": {"name": "r²SCAN", "program": "The DFT code and BoltzTraP2 26.3.1", "known_error": "In our tests on 28 metals, its plasma frequencies missed the measured ones by 13% in the median and were mostly too high, most of all in the magnets Fe and FeSn, at 1.7 and 2.6 times the measured."}, "notes": ["BoltzTraP2 interpolated the bands from 13200 irreducible k-points. The sums over the Fermi surface are at 300 K, without spin–orbit coupling. The plasma frequency is Drude's, unscreened. All electrons are taken to have one mean free path λ, which isn't calculated. Correlations that make electrons heavier are left out."], "values": {"plasma_frequency_eV": 4.76, "rms_fermi_velocity_1e5_m_per_s": 6.94, "resistivity_times_mean_free_path_1e-16_ohm_m2": 16.4, "lowest_plasma_frequency_eV": 3.74, "highest_plasma_frequency_eV": 5.19, "resistivity_times_mean_free_path_along_best_axis_1e-16_ohm_m2": 14.4, "resistivity_times_mean_free_path_along_worst_axis_1e-16_ohm_m2": 22.5}, "structure": {"cell": {"a": 4.221, "c": 10.653}, "sites": [["Ca", "2g", 0, 0.5, 0.2417], ["Pd", "1a", 0, 0, 0], ["Zn", "1b", 0.5, 0.5, 0], ["Zn", "2g", 0, 0.5, 0.6383], ["Ge", "1c", 0.5, 0.5, 0.5], ["Ge", "1d", 0, 0, 0.5], ["Ge", "2g", 0, 0.5, 0.8665]], "relaxed_in": "r²SCAN", "starting_structure": "a calculated one from the Alexandria database"}, "ground_state": {"method": "r²SCAN", "program": "dft", "energy_above_hull_meV_per_atom": 55, "magnetic_order": "none"}, "notes_on_the_results": {"notes": ["The plasma frequency is 5.19 eV in the ab plane and 3.74 along c, with a root mean square of 4.76. On their own k-mesh, these sums have 0.34 states per eV and atom at the Fermi level.", "The resistivity times λ is 14.4 × 10⁻¹⁶ Ω m² in the ab plane and 22.5 along c, with a harmonic mean of 16.4."]}, "run_times": {"this_property": ["r²SCAN single point with band energies (10 atoms, 256 k-points, bands at 50 k-points): 28 s on 4 vCPUs (AMD EPYC).", "r²SCAN single point with band energies, 19 runs (10 atoms, 256 k-points): from 17 s (bands at 126 k-points) to 73 s (bands at 2,200 k-points) on 16 vCPUs (AMD EPYC), summing to 15 min.", "BoltzTraP2, band interpolation and Boltzmann transport, 5 runs (10 atoms, 5 bands): from 4 s (50 irreducible k-points) to 22 s (1,768 irreducible k-points) on 4 vCPUs (AMD EPYC), summing to 46 s.", "BoltzTraP2, band interpolation and Boltzmann transport, 2 runs (10 atoms, 5 bands): 2.6 min (4,761 irreducible k-points) and 16 min (13,200 irreducible k-points) on 32 vCPUs.", "Together these used 14 vCPU-hours."]}}